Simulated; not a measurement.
{"formula": "Ti3Ge", "space_group": "Pmmn", "property": "magnetic moments under pressure", "method": {"name": "r²SCAN, from cells of slightly less and more volume with the shape and atoms relaxed, at 0 K", "program": "dft", "known_error": "In our tests of r²SCAN on three strongly magnetic metals, the net moment's fall with pressure was within 12% of the measured one in two of them, but three times too small in YFe₂, and in 29 crystals whose d ln m/d ln V was 1 or more, another meta-GGA found no magnetic order in half, and typically differed by a factor of two in the rest."}, "caution": "Some of these results are doubtful; see the notes after them.", "structure": {"origin_choice": 2, "cell": {"a": 4.533, "b": 5.447, "c": 5.18}, "sites": [["Ti", "2a", 0.25, 0.25, 0.1212], ["Ti", "4e", 0.25, 0.0017, 0.6471], ["Ge", "2b", 0.25, 0.75, 0.1692]], "relaxed_in": "r²SCAN", "starting_structure": "a calculated one from the Open Quantum Materials Database"}, "values": {"log_moment_slope_with_log_volume": 9.16, "hydrostatic_bulk_modulus_GPa": 123}, "ground_state": {"method": "r²SCAN", "program": "dft", "energy_above_hull_meV_per_atom": 66, "magnetic_order": "antiferromagnetic", "kind_of_order_is_decided_in_this_method": false}, "notes_on_the_results": {"notes": ["With 2% less and more volume (steps of 0.02 in ln V), and the shape and atoms relaxed, in the same magnetic order, the pressure changes by +2.55 and −2.37 GPa, which is a bulk modulus of 123 GPa. Each 1% of volume changes a by 0.24%, b by 0.35% and c by 0.41%.", "The integral of the spin density's size, which is 0.33 μB per atom, changes by −20.59% when squeezed and by +16.04% when stretched, so d ln m/d ln V is 9.16.", "Its elastic constants didn't settle whether the structure is mechanically stable, and these results are for it with its symmetry kept.", "The remaining notes are on the crystal's structure and ground state.", "Another structure of this formula, one built by analogy in space group P4_2/n, lies 60 meV per atom below the crystal.", "Another structure of this formula, one from the Materials Project in space group I-4, lies 50 meV per atom below the crystal.", "The magnetic order is undecided, since the lowest states are too close to rank with confidence. Only some starts reach its moments, and DFT often gives such a metal moments that the real one lacks, so this one's may not be real."]}, "run_times": {"this_property": ["r²SCAN relaxation in a fixed cell, 6 runs (8 atoms, 672 k-points, spin-polarised): from 30 s (2 steps) to 57 s (4 steps) on 16 vCPUs (AMD EPYC), summing to 4.2 min."]}}